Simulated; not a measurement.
{"formula": "Y5Ru2", "space_group": "C2/c", "property": "plasma frequency and Fermi velocity", "method": {"name": "r²SCAN", "program": "The DFT code and BoltzTraP2 26.3.1", "known_error": "In our tests on 28 metals, its plasma frequencies missed the measured ones by 13% in the median and were mostly too high, most of all in the magnets Fe and FeSn, at 1.7 and 2.6 times the measured."}, "notes": ["BoltzTraP2 interpolated the bands from 3364 irreducible k-points. The sums over the Fermi surface are at 300 K, without spin–orbit coupling. The plasma frequency is Drude's, unscreened. All electrons are taken to have one mean free path λ, which isn't calculated. Correlations that make electrons heavier are left out."], "structure": {"cell": {"a": 15.845, "b": 6.387, "c": 7.27, "beta": 97.19}, "sites": [["Y", "4e", 0, 0.0765, 0.25], ["Y", "8f", 0.0935, 0.3904, 0.9115], ["Y", "8f", 0.2156, 0.0758, 0.3153], ["Ru", "8f", 0.1113, 0.2163, 0.5765]], "relaxed_in": "r²SCAN", "starting_structure": "a calculated one from the Materials Project"}, "values": {"plasma_frequency_eV": 1.82, "rms_fermi_velocity_1e5_m_per_s": 2.06, "resistivity_times_mean_free_path_1e-16_ohm_m2": 33.2, "lowest_plasma_frequency_eV": 1.57, "highest_plasma_frequency_eV": 1.98, "resistivity_times_mean_free_path_along_best_axis_1e-16_ohm_m2": 29.3, "resistivity_times_mean_free_path_along_worst_axis_1e-16_ohm_m2": 42.3}, "ground_state": {"method": "r²SCAN", "program": "dft", "energy_above_hull_meV_per_atom": 0, "magnetic_order": "none"}, "notes_on_the_results": {"notes": ["The plasma frequency is 1.98 eV along b, 1.89 at 12° from c and 1.57 at 12° from the normal to the bc plane, with a root mean square of 1.82.", "The resistivity times λ is 29.3 × 10⁻¹⁶ Ω m² along b, 30.6 at 13° from c and 42.3 at 13° from the normal to the bc plane, with a harmonic mean of 33.2."]}, "run_times": {"this_property": ["r²SCAN single point with band energies, 13 runs (14 atoms, 120 k-points): from 16 s (bands at 65 k-points) to 1.7 min (bands at 841 k-points) on 16 vCPUs (AMD EPYC), summing to 12 min.", "BoltzTraP2, band interpolation and Boltzmann transport, 4 runs (14 atoms, 10 bands): from 3 s (467 irreducible k-points) to 10 s (1,214 irreducible k-points) on 4 vCPUs (AMD EPYC), summing to 25 s.", "BoltzTraP2, band interpolation and Boltzmann transport (14 atoms, 10 bands, 3,364 irreducible k-points): 99 s on 32 vCPUs (AMD EPYC).", "Together these used 4.1 vCPU-hours."]}}